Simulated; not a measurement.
{"formula": "BiMnInO6", "space_group": "P-31c", "property": "phonon spectrum", "method": {"name": "harmonic phonons by finite displacements in r²SCAN+U", "program": "The DFT code for the forces and phonopy 4.13 for the interpolation, with our own scripts for the force constants and sums", "known_error": "In our tests of r²SCAN on magnetic insulators, mostly with a U, the highest optical frequency at Γ, without any longitudinal shift, was typically 1% from the measured one and at worst 35% (17 crystals), and the entropy, which lacks the spins' part, up to 22% too low (4)."}, "notes": ["The force constants are from frozen waves at 6 distinct wavevectors, on a superlattice that is at least 10 Å across.", "Its magnetic state has less symmetry than its space group, as has any distortion that comes with it, which can split modes, and where it makes two kinds of one named point, the softer is listed.", "The LO–TO splitting is from Born charges and ε∞ found by perturbation theory with PBEsol+U, on the crystal as relaxed in PBEsol+U, with a U of 3.9 eV on Mn, so the longitudinal modes and the highest frequency are less sure than the rest.", "The sums over the modes are given whether or not the crystal survives to each temperature, and leave out anharmonicity, thermal expansion and the spins' part.", "An instability between the calculated wavevectors could be missed, as could a weak one to a uniform strain.", "The Debye temperature is that of a Debye spectrum with the same mean frequency, and can lie far from the usual one, which rests on the sound waves.", "The dispersion's lines are in the reciprocal axes of the conventional cell, and run from Γ up to the wave that doubles the primitive cell. A point with * is interpolated, which is least sure for the lowest branches, and can make a real mode imaginary. At ζ = 0 the longitudinal modes have their shift for that direction. The moments make some equivalent directions unlike. Each line is only one of those, and its indices don't say which.", "The vibrations are calculated without spin–orbit coupling, which can shift them with such heavy atoms.", "The remaining notes are on the crystal's structure and ground state.", "In our tests on oxides, the gap in r²SCAN with a U missed measured ones by 0.5 eV on average, and was about as often too wide as too narrow.", "r²SCAN+U can choose the wrong magnetic order, or give one to a crystal that really has none."], "values": {"has_imaginary_modes": false, "highest_frequency_cm-1": 679, "optical_frequencies_at_gamma_cm-1": [93, 93, 95, 118, 139, 139, 150, 172, 172, 182, 187, 201, 201, 249, 249, 283, 284, 303, 303, 315, 333, 353, 358, 358, 370, 371, 386, 473, 474, 483, 483, 484, 485, 485, 495, 495, 506, 517, 517, 547, 560, 560, 564, 577, 582, 582, 619, 619, 643, 652, 678], "frequencies_at_zone_boundary_cm-1": {"M": [53, 90, 93, 98, 108, 129, 133, 143, 146, 146, 151, 153, 181, 191, 208, 234, 235, 244, 273, 296, 297, 303, 307, 317, 320, 345, 361, 362, 382, 401, 466, 474, 486, 487, 490, 494, 500, 500, 508, 517, 522, 545, 554, 561, 565, 584, 585, 602, 604, 617, 628, 640, 658, 661], "A": [57, 57, 57, 57, 79, 79, 139, 139, 160, 160, 160, 160, 201, 201, 223, 223, 223, 223, 293, 293, 294, 294, 320, 320, 366, 366, 367, 367, 374, 374, 472, 472, 473, 473, 494, 494, 497, 497, 497, 497, 530, 530, 530, 530, 572, 572, 606, 606, 606, 606, 646, 646, 674, 674], "L": [73, 73, 95, 95, 116, 116, 139, 139, 147, 147, 157, 157, 179, 179, 212, 212, 252, 252, 285, 285, 298, 298, 313, 313, 329, 329, 363, 363, 392, 392, 468, 468, 484, 484, 499, 499, 502, 502, 510, 510, 534, 534, 552, 552, 583, 583, 586, 586, 612, 612, 634, 634, 661, 661]}, "dispersion_cm-1": {"(ζ, 0, 0)": {"ζ = 0": [0, 0, 0, 93, 93, 95, 118, 139, 139, 150, 172, 173, 182, 187, 201, 207, 249, 249, 284, 303, 303, 312, 315, 333, 353, 358, 359, 370, 371, 386, 473, 481, 483, 483, 484, 485, 495, 495, 506, 517, 517, 546, 547, 560, 564, 577, 581, 582, 618, 619, 632, 643, 652, 678], "ζ = 1/4*": [57, 60, 73, 93, 101, 113, 126, 140, 144, 150, 154, 155, 185, 185, 203, 216, 245, 247, 284, 295, 298, 312, 318, 323, 332, 352, 357, 371, 382, 391, 466, 477, 482, 485, 487, 491, 498, 500, 511, 518, 528, 538, 547, 562, 564, 577, 595, 595, 604, 616, 633, 638, 656, 668], "ζ = 1/2": [53, 90, 93, 98, 108, 129, 133, 143, 146, 147, 151, 153, 181, 191, 208, 234, 235, 244, 273, 296, 297, 303, 307, 317, 319, 345, 362, 363, 381, 401, 466, 474, 486, 487, 492, 494, 500, 501, 509, 517, 521, 544, 553, 561, 565, 584, 585, 602, 604, 617, 627, 639, 658, 661]}, "(ζ, ζ, 0)": {"ζ = 0": [0, 0, 0, 93, 93, 95, 118, 139, 139, 150, 172, 173, 182, 187, 201, 207, 249, 249, 284, 303, 303, 312, 315, 333, 353, 358, 359, 370, 371, 386, 473, 481, 483, 483, 484, 485, 495, 495, 506, 517, 517, 546, 547, 560, 564, 577, 581, 582, 618, 619, 632, 643, 652, 678], "ζ = 1/3*": [78, 78, 100, 104, 114, 114, 135, 135, 143, 149, 162, 162, 186, 186, 211, 233, 235, 235, 283, 283, 295, 295, 320, 327, 331, 331, 353, 353, 386, 401, 467, 476, 485, 490, 490, 496, 496, 504, 504, 505, 540, 541, 559, 560, 560, 587, 587, 592, 611, 611, 636, 636, 655, 662], "ζ = 1/2": [53, 90, 93, 98, 108, 129, 133, 143, 146, 147, 151, 153, 181, 191, 208, 234, 235, 244, 273, 296, 297, 303, 307, 317, 319, 345, 362, 363, 381, 401, 466, 474, 486, 487, 492, 494, 500, 501, 509, 517, 521, 544, 553, 561, 565, 584, 585, 602, 604, 617, 627, 639, 658, 661]}, "(0, 0, ζ)": {"ζ = 0": [0, 0, 0, 93, 93, 95, 130, 139, 139, 172, 172, 182, 187, 187, 201, 201, 249, 249, 283, 284, 303, 303, 319, 333, 353, 358, 359, 370, 371, 386, 473, 473, 483, 483, 484, 485, 485, 495, 495, 507, 517, 517, 560, 560, 564, 577, 581, 582, 619, 619, 643, 647, 652, 678], "ζ = 1/4*": [30, 30, 46, 81, 81, 93, 132, 147, 147, 159, 169, 169, 192, 200, 207, 207, 240, 241, 287, 287, 300, 300, 318, 326, 361, 361, 362, 369, 370, 383, 471, 472, 476, 477, 486, 492, 493, 496, 497, 503, 520, 520, 547, 547, 567, 576, 593, 593, 616, 616, 644, 647, 661, 679], "ζ = 1/2": [57, 57, 57, 57, 79, 79, 139, 139, 160, 160, 160, 160, 201, 201, 223, 223, 223, 223, 293, 293, 294, 294, 320, 320, 366, 366, 367, 367, 374, 374, 472, 472, 473, 473, 494, 494, 497, 497, 497, 497, 530, 530, 530, 530, 572, 572, 606, 606, 606, 606, 646, 646, 674, 674]}}, "density_of_states": {"bin_width_cm-1": 40, "percent_of_modes": [0, 4, 6, 11, 5, 5, 3, 10, 5, 6, 0, 4, 15, 6, 8, 7, 4]}, "mean_frequency_cm-1": 369, "mean_frequency_by_element_cm-1": {"Bi": 154, "Mn": 340, "In": 156, "O": 445}, "debye_temperature_of_the_mean_frequency_K": 708, "widest_gap_cm-1": 57, "branch_groups": [{"branches": 18, "range_cm-1": [0, 258], "kinetic_energy_percent": {"In": 31, "O": 31, "Bi": 29}}, {"branches": 12, "range_cm-1": [272, 407], "kinetic_energy_percent": {"O": 71, "Mn": 22}}, {"branches": 20, "range_cm-1": [464, 619], "kinetic_energy_percent": {"O": 91}}, {"branches": 4, "range_cm-1": [627, 679], "kinetic_energy_percent": {"O": 93}}], "zero_point_energy_meV_per_atom": 68.6, "vibrational_free_energy_meV_per_atom": {"50 K": 68, "100 K": 67, "200 K": 59, "298 K": 43, "600 K": -40, "1000 K": -205}, "vibrational_entropy_J_per_K_mol_atoms": {"50 K": 1.2, "100 K": 4.5, "200 K": 11.8, "298 K": 18.5, "600 K": 33.3, "1000 K": 45.5}, "isochoric_heat_capacity_J_per_K_mol_atoms": {"50 K": 2.7, "100 K": 7.1, "200 K": 14.5, "298 K": 18.8, "600 K": 23.1, "1000 K": 24.2}, "isochoric_specific_heat_at_298_K_J_per_g_K": 0.356, "mean_on_site_force_constant_N_per_m": {"Bi": 472, "Mn": 449, "In": 194, "O": 208}, "rms_displacement_along_one_axis_at_298_K_Å": {"Bi": 0.062, "Mn": 0.058, "In": 0.065, "O": 0.077}, "rms_displacement_along_one_axis_at_0_K_Å": {"Bi": 0.027, "Mn": 0.035, "In": 0.033, "O": 0.054}, "rms_displacement_by_axis_at_298_K_Å": {"Bi": {"c": 0.075, "perpendicular to c": 0.055}, "Mn": {"c": 0.065, "perpendicular to c": 0.055}, "In": {"c": 0.063, "perpendicular to c": 0.066}, "O": {"c": 0.081, "perpendicular to c": 0.075}}}, "structure": {"cell": {"a": 5.2, "c": 9.119}, "sites": [["Bi", "2c", "1/3", "2/3", 0.25], ["Mn", "2d", "2/3", "1/3", 0.25], ["In", "2b", 0, 0, 0], ["O", "12i", 0.0286, 0.3667, 0.6323]], "relaxed_in": "r²SCAN+U (U = 1.7 eV on Mn)", "starting_structure": "a calculated one from the Alexandria database"}, "ground_state": {"method": "r²SCAN+U", "program": "dft", "energy_above_hull_meV_per_atom": 58, "magnetic_order": "antiferromagnetic"}, "notes_on_the_results": {"notes": ["The optical frequencies at Γ are without the shift of the longitudinal modes, which takes none above the highest.", "The zone's boundary is listed only where a wave doubles the cell. The softest mode there has 65% of its kinetic energy on Bi and 27% on In. Bi moves furthest.", "The forces are those of its calculated antiferromagnetic order at 0 K."]}, "run_times": {"this_property": ["r²SCAN+U single point, 136 runs (spin-polarised): from 28 s (36 atoms, 64 k-points) to 2.8 min (72 atoms, 32 k-points) on 16 vCPUs, summing to 3.1 h.", "PBEsol+U single point (36 atoms, 24 k-points, spin-polarised): 31 s on 4 vCPUs (AMD EPYC).", "PBEsol+U single point (36 atoms, 90 k-points, spin-polarised): 23 s on 16 vCPUs (AMD EPYC).", "PBEsol+U relaxation (36 atoms, 24 k-points, spin-polarised, 6 steps): 26 s on 16 vCPUs (AMD EPYC).", "PBEsol+U single point with band energies, 2 runs (36 atoms, 90 k-points, spin-polarised): 24 s (bands at 10 k-points) and 36 s (bands at 47 k-points) on 16 vCPUs (AMD EPYC).", "PBEsol+U DFPT permittivity and Born charges with their ground state (36 atoms, 54 k-points, further k-points of its own for the field's response, spin-polarised): 3.0 min on 16 vCPUs (AMD EPYC).", "phonopy, phonon spectrum and thermal properties from given force constants (18 atoms): 7 s on 4 vCPUs (AMD EPYC).", "phonopy, phonon density of states from given force constants (18 atoms): 3 s on 4 vCPUs (AMD EPYC).", "phonopy, phonon dispersion from given force constants (18 atoms): 2 s on 4 vCPUs (AMD EPYC).", "Together these used 51 vCPU-hours."]}}